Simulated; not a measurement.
{"formula": "Ca2CrN3", "space_group": "C2/c", "property": "magnetic ground state among collinear orders", "method": {"name": "r²SCAN", "program": "dft", "known_error": "On insulators without a U in our tests, it told rightly whether a magnet has a net moment or is an antiferromagnet in 124 of 135, missed measured ordered moments by 0.4 μB on average, and gave an order to 9 of 22 that really have none. Its competing phases and elements may have used any of our builds. Put on one zero, their energies agreed within 0.13 meV per atom in nine of ten, but about one magnetic run in fifty ended in another state."}, "notes": ["The moments are spins alone, and a site's is that within a sphere whose radius is about 0.4 of its atom's shortest bond.", "A label such as N1 counts that element's sites, in the structure's order."], "caution": "Some of these results are doubtful; see the notes after them.", "values": {"magnetic_order": "antiferromagnetic", "kind_of_order_is_decided_in_this_method": true, "net_moment_μB_per_formula_unit": 0.0, "site_moments_μB": {"Cr": [0.58, -0.58, 0.54, -0.54], "N1": [0.08, -0.08]}, "list_of_orders": [{"order": "parallel spins (0.7 μB on Cr)", "energy_meV_per_magnetic_atom": 0}, {"order": "spins opposed in all of the Cr–Cr pairs at 3.21 Å, none at 3.56 Å, half at 5.56 Å and half at 5.78 Å", "energy_meV_per_magnetic_atom": 3.5}, {"order": "the ground state's order (spins opposed in all of the Cr–Cr pairs at 3.21 Å, none at 3.56 Å, half at 5.56 Å and none at 5.78 Å)", "energy_meV_per_magnetic_atom": 3.8}, {"order": "spins opposed in none of the Cr–Cr pairs at 3.21 Å, all at 3.56 Å, half at 5.56 Å and half at 5.78 Å", "energy_meV_per_magnetic_atom": 9.5}]}, "structure": {"cell": {"a": 5.461, "b": 10.364, "c": 11.531, "beta": 91.29}, "sites": [["Ca", "8f", 0.2321, 0.1106, 0.4217], ["Ca", "8f", 0.2383, 0.2007, 0.854], ["Cr", "8f", 0.2388, 0.4988, 0.3383], ["N", "4e", 0, 0.0122, 0.25], ["N", "4e", 0, 0.5735, 0.25], ["N", "8f", 0.1995, 0.3355, 0.3679], ["N", "8f", 0.2226, 0.0936, 0.0389]], "relaxed_in": "r²SCAN", "starting_structure": "a guess, made by putting other elements into another crystal's structure, and relaxing or resizing it with learned potentials"}, "ground_state": {"method": "r²SCAN", "program": "dft", "energy_above_hull_meV_per_atom": 39}, "notes_on_the_results": {"notes": ["By their coarse meshes of k-points, the list's energies can be several meV off.", "The crystal lies 39 meV per atom above another structure of this formula, a measured one (COD 7012864) in space group P-1.", "Spins are opposed in all of the Cr–Cr pairs at 3.27 Å and in none at 3.54 Å. The spins form (110) layers 2.3 to 2.5 Å apart, two up and two down. The pairs that N bridges at over 140° are Cr–N–Cr at 3.54 Å (171°), all parallel.", "This is the lowest state found from 21 collinear starts. The list's distances and energies, per Cr, are from rougher runs with fewer k-points, on the structure relaxed from parallel spins. With the two compared states relaxed and with the full k-points, this state lies 5.9 meV per Cr below parallel spins. The list leaves out further states, from +10.3 up.", "Calculated moments can open a gap as narrow as this crystal's in one that is really a metal, as r²SCAN's do in TaSe₂, though a real gap may also be wider."]}}